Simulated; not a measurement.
{"formula": "FrBaNbS4", "space_group": "P2_1/m", "property": "refractive index and optical absorption", "method": {"name": "r²SCAN+rVV10 by independent particles, moved to HSE06's gap, without excitons, local fields, phonons or spin–orbit coupling", "program": "dft", "known_error": "In our tests on 54 crystals with direct gaps over 1.2 eV, it missed the refractive index measured below the gap by 3% on average, while Abbe numbers were about a quarter too high, and absorption near the edge was often only half the measured."}, "notes": ["The onsets share the error of HSE06's gap. In our tests on 150 semiconductors to which it gave 1 to 4 eV, HSE06 missed the measured gap by 0.3 eV on average, and was up to about 1 eV too narrow in ionic ones.", "Coordinates of k are in the reciprocal axes of the conventional cell.", "The remaining notes are on the crystal's structure and ground state.", "Nearly all the compounds of Fr from which the hull is built are copies of like elements' compounds, so a missing competing phase is likelier than usual.", "The gap in r²SCAN+rVV10 is typically 20 to 30% too narrow, by our tests."], "caution": "The crystal's structure or ground state is in some doubt; see the notes after the results.", "structure": {"cell": {"a": 6.778, "b": 7.062, "c": 10.08, "beta": 111.02}, "sites": [["Fr", "2e", 0.1509, 0.25, 0.4122], ["Ba", "2e", 0.2833, 0.25, 0.973], ["Nb", "2e", 0.6707, 0.25, 0.7976], ["S", "2e", 0.8559, 0.25, 0.0374], ["S", "2e", 0.8962, 0.25, 0.6777], ["S", "4f", 0.5441, 0.0068, 0.2495]], "relaxed_in": "r²SCAN+rVV10", "starting_structure": "a guess, made by putting other elements into another crystal's structure, with its cell estimated from like compounds, by learned potentials and a fit to DFT's volumes"}, "values": {"refractive_index_at_long_wavelengths": 2.2, "electronic_permittivity": 4.84, "refractive_index_at_589_nm": 2.33, "refractive_index_at_589_nm_by_polarisation": {"at 33° from c": 2.27, "along b": 2.34, "at 12° from a": 2.38}, "birefringence_at_long_wavelengths": 0.086, "birefringence_at_589_nm": 0.113, "abbe_number": 12, "onset_of_direct_absorption_at_1_per_μm_eV": 3.31, "onset_above_band_gap_eV": 0.13, "onset_of_direct_absorption_at_10_per_μm_eV": 3.66, "direct_absorption_at_589_nm_per_μm": 0, "efficiency_of_an_ideal_solar_cell_0.5_μm_thick_by_direct_absorption_percent": 2.0}, "ground_state": {"method": "r²SCAN+rVV10", "program": "dft", "energy_above_hull_meV_per_atom": 0, "magnetic_order": "none"}, "notes_on_the_results": {"notes": ["Every transition is moved up by 0.61 eV, which makes the least direct gap 3.29 eV, as in HSE06. The band gap in HSE06 is 3.19 eV, and without phonons nothing is absorbed between the two.", "The transition across r²SCAN+rVV10's least direct gap, at a point near k = (0.32, 0, −0.32), is weak: its Kane energy 2|p|²/m is 0.13 eV, as a mean over polarisations. The first transition at that point whose mean Kane energy is 1 eV or more lies 0.98 eV higher.", "Some polarisation reaches 1 per μm at 3.29 eV, and at 3.62 eV all of them do, a spread of 0.33 eV. The first polarisation lies along b and the last at 46° from c, 90° apart.", "Up to 10 eV, the mean ε₂, smoothed by 0.1 eV, has peaks of 5.4 at 4.1 eV, 6.4 at 4.7 eV, 5.4 at 6.6 eV and 4.0 at 8.8 eV.", "Sunlight (AM1.5G) offers 1.1 mA/cm² above the band gap of 3.19 eV, of which a film 500 nm thick on a mirror, with no reflection at its front, absorbs 0.8 by direct transitions. With only the radiative loss of a perfect absorber with that gap, a film's efficiency would be 2.0%.", "The remaining notes are on the crystal's structure and ground state.", "The crystal's relaxation moved far from the starting structure."]}, "run_times": {"this_property": ["HSE06 single point with band energies (14 atoms, 24 k-points, bands at 7 k-points): 23 s on 32 vCPUs (Intel Xeon).", "r²SCAN+rVV10 single point with independent-particle optics, 2 runs (14 atoms, 36 k-points): 74 s (1 k-point for the optics, 53 empty bands) and 35 min (98 empty bands, k·p interpolation between the k-points) on 4 vCPUs (Intel Xeon).", "Together these used 2.6 vCPU-hours."]}}